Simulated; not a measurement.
{"series": "Competing phases: rutile TiO₂ with n times 1 Er for Ti and 1 F for O, in the lowest arrangement found, stress-free", "what_changes": "the share", "about": "These values are gathered from the members' own records, and the series may have further members that aren't given here. A pair of members is compared in the methods that have both. The methods disagree on it if two put it in opposite orders, each by more than any stated margin, and it's otherwise too close to tell if one is within that margin. Signs are counted likewise. A percentage is null where the mean size is within the margin. Agreement between methods doesn't show that they're right.", "quantities": [{"quantity": "the anatase phase's energy over the rutile one's, in meV per formula unit", "methods_and_checks": [{"for": ["n = 0"], "about": "DFT in VASP at 0 K, in small ordered cells, from structures that the learned potential PET-MAD proposed. Each functional has its own relaxations, but for HSE06, which is on the r²SCAN+rVV10 structures. Of the checks against measurements that bear on such cells, r²SCAN+rVV10 passed none and missed 1, as the members' records say. Every method here puts undoped anatase, brookite and α-PbO₂-type TiO₂ below rutile, though all three are measured to lie above it."}, {"for": ["n = 1 in 16 formula units, Ti₁₅ErO₃₁F", "n = 1 in 8 formula units, Ti₇ErO₁₅F"], "about": "DFT in VASP at 0 K, in small ordered cells, from structures that the learned potential PET-MAD proposed. Each functional has its own relaxations, but for HSE06, which is on the r²SCAN+rVV10 structures. Of the checks against measurements that bear on such cells, r²SCAN+rVV10 passed none and missed 1, as the members' records say. A doped cell is one arrangement in one shape of cell, either of which can decide the sign of a change. Every method here puts undoped anatase, brookite and α-PbO₂-type TiO₂ below rutile, though all three are measured to lie above it."}], "members": [{"member": "n = 0", "r²SCAN+rVV10": -4.3, "PBEsol": -62.8, "LDA": -34.6, "HSE06": -91.3}, {"member": "n = 1 in 16 formula units, Ti₁₅ErO₃₁F", "r²SCAN+rVV10": -0.5, "PBEsol": -61.1, "LDA": -30.3, "HSE06": -93.8}, {"member": "n = 1 in 8 formula units, Ti₇ErO₁₅F", "r²SCAN+rVV10": -18.1, "PBEsol": -72.2, "LDA": -49.4, "HSE06": -104.9}], "agreement": {"margin": 1.5, "all methods": {"on_each_member's_sign": {"agree": 2, "disagree": 0, "too_close_to_tell": 1}, "on_each_pair's_order": {"agree": 2, "disagree": 1}}, "PBEsol against r²SCAN+rVV10": {"on_each_member's_sign": {"agree": 2, "disagree": 0, "too_close_to_tell": 1}, "on_each_pair's_order": {"agree": 3, "disagree": 0}, "mean_difference": -57.7, "mean_absolute_difference_as_percent_of_the_mean_size": 756.3, "mean_absolute_difference_in_changes_between_members_as_percent_of_their_mean_size": 36.9}, "LDA against r²SCAN+rVV10": {"on_each_member's_sign": {"agree": 2, "disagree": 0, "too_close_to_tell": 1}, "on_each_pair's_order": {"agree": 3, "disagree": 0}, "mean_difference": -30.5, "mean_absolute_difference_as_percent_of_the_mean_size": 399.1, "mean_absolute_difference_in_changes_between_members_as_percent_of_their_mean_size": 8.5}, "HSE06 against r²SCAN+rVV10": {"on_each_member's_sign": {"agree": 2, "disagree": 0, "too_close_to_tell": 1}, "on_each_pair's_order": {"agree": 2, "disagree": 1}, "mean_difference": -89.0, "mean_absolute_difference_as_percent_of_the_mean_size": 1166.4, "mean_absolute_difference_in_changes_between_members_as_percent_of_their_mean_size": 36.9}}}, {"quantity": "the α-PbO₂-type phase's energy over the rutile one's, in meV per formula unit", "methods_and_checks": [{"for": ["n = 0"], "about": "DFT in VASP at 0 K, in small ordered cells, from structures that the learned potential PET-MAD proposed. Each functional has its own relaxations, but for HSE06, which is on the r²SCAN+rVV10 structures. Of the checks against measurements that bear on such cells, r²SCAN+rVV10 passed none and missed 1, as the members' records say. Every method here puts undoped anatase, brookite and α-PbO₂-type TiO₂ below rutile, though all three are measured to lie above it."}, {"for": ["n = 1 in 16 formula units, Ti₁₅ErO₃₁F", "n = 1 in 8 formula units, Ti₇ErO₁₅F"], "about": "DFT in VASP at 0 K, in small ordered cells, from structures that the learned potential PET-MAD proposed. Each functional has its own relaxations, but for HSE06, which is on the r²SCAN+rVV10 structures. Of the checks against measurements that bear on such cells, r²SCAN+rVV10 passed none and missed 1, as the members' records say. A doped cell is one arrangement in one shape of cell, either of which can decide the sign of a change. Every method here puts undoped anatase, brookite and α-PbO₂-type TiO₂ below rutile, though all three are measured to lie above it."}], "members": [{"member": "n = 0", "r²SCAN+rVV10": -26.6, "PBEsol": -22.4, "LDA": -28.5, "HSE06": -6.2}, {"member": "n = 1 in 16 formula units, Ti₁₅ErO₃₁F", "r²SCAN+rVV10": -36.3, "PBEsol": -30.0, "LDA": -38.5, "HSE06": -15.4}, {"member": "n = 1 in 8 formula units, Ti₇ErO₁₅F", "note": "The α-PbO₂-type cell ends in another form in PBEsol than in r²SCAN+rVV10 and the LDA, so their values are for different structures, in which some distances differ by about 0.6 Å or more, even at one volume. The α-PbO₂-type cell is partly rebuilt, since in the LDA its framework has 1 bond that the ideal phase lacks. HSE06's energy for the α-PbO₂-type cell isn't for the form that r²SCAN+rVV10 kept, but for another of that functional's relaxed forms, which HSE06 puts 4 meV per formula unit lower. ", "r²SCAN+rVV10": -41.9, "PBEsol": -28.1, "LDA": -48.0, "HSE06": -11.6}], "agreement": {"margin": 1.5, "all methods": {"on_each_member's_sign": {"agree": 3, "disagree": 0}, "on_each_pair's_order": {"agree": 2, "disagree": 1}}, "PBEsol against r²SCAN+rVV10": {"on_each_member's_sign": {"agree": 3, "disagree": 0}, "on_each_pair's_order": {"agree": 2, "disagree": 1}, "mean_difference": 8.1, "mean_absolute_difference_as_percent_of_the_mean_size": 23.2, "mean_absolute_difference_in_changes_between_members_as_percent_of_their_mean_size": 62.7}, "LDA against r²SCAN+rVV10": {"on_each_member's_sign": {"agree": 3, "disagree": 0}, "on_each_pair's_order": {"agree": 3, "disagree": 0}, "mean_difference": -3.4, "mean_absolute_difference_as_percent_of_the_mean_size": 9.7, "mean_absolute_difference_in_changes_between_members_as_percent_of_their_mean_size": 27.5}, "HSE06 against r²SCAN+rVV10": {"on_each_member's_sign": {"agree": 3, "disagree": 0}, "on_each_pair's_order": {"agree": 2, "disagree": 1}, "mean_difference": 23.9, "mean_absolute_difference_as_percent_of_the_mean_size": 68.3, "mean_absolute_difference_in_changes_between_members_as_percent_of_their_mean_size": 64.7}}}]}